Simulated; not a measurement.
{"formula": "MgCdGe2P4", "space_group": "I-4", "property": "shifts of the vibrations at Γ with pressure", "method": {"name": "harmonic modes at Γ, from force constants by perturbation theory in r²SCAN, in cells with 2% less and more volume, with the shape and atoms relaxed", "program": "The DFT code, with our own scripts for the modes and their slopes", "known_error": "In our tests on 14 insulators without moments, half of 62 measured slopes, all under 10 cm⁻¹ per GPa, were met within 0.4, and nine in ten within 1.1."}, "notes": ["A Grüneisen parameter is −d ln ν/d ln V, and a slope is that times the frequency over the bulk modulus, both at zero pressure and 0 K.", "In our tests, two codes' Grüneisen parameters differed by up to 0.15 for lines above 170 cm⁻¹, and mostly by up to 0.4 for those from 90 to 150, and none under 90 was compared. For a line near 90 cm⁻¹ that pressure softens fast, they were −5.9 and −4.4.", "Polar modes are taken at their transverse frequencies.", "The remaining notes are on the crystal's structure and ground state.", "The gap in r²SCAN is typically 20 to 30% too narrow, by our tests."], "values": {"highest_mode_slope_cm-1_per_GPa": 7.4, "highest_mode_gruneisen_parameter": 1.4, "least_gruneisen_parameter_of_modes_from_50_cm-1": -1.0, "modes": [{"frequency_cm-1": 83, "symmetry": "E", "allowed_in": "Raman and infrared", "gruneisen_parameter": -1.0, "slope_cm-1_per_GPa": -1.1, "kinetic_energy_and_motion": "Cd 48%, P 24%, Ge 18%"}, {"frequency_cm-1": 88, "symmetry": "B", "allowed_in": "Raman and infrared", "gruneisen_parameter": 0.4, "slope_cm-1_per_GPa": 0.4, "kinetic_energy_and_motion": "Cd 60%, Ge 30%"}, {"frequency_cm-1": 140, "symmetry": "E", "allowed_in": "Raman and infrared", "gruneisen_parameter": -0.1, "slope_cm-1_per_GPa": -0.2, "kinetic_energy_and_motion": "Ge 61%, P 24%"}, {"frequency_cm-1": 146, "symmetry": "B", "allowed_in": "Raman and infrared", "gruneisen_parameter": -0.1, "slope_cm-1_per_GPa": -0.3, "kinetic_energy_and_motion": "Mg 41%, Ge 37%, P 22%"}, {"frequency_cm-1": 215, "symmetry": "E", "allowed_in": "Raman and infrared", "gruneisen_parameter": 1.05, "slope_cm-1_per_GPa": 3.1, "kinetic_energy_and_motion": "Ge 33%, P 30%, Mg 22%"}, {"frequency_cm-1": 241, "symmetry": "B", "allowed_in": "Raman and infrared", "gruneisen_parameter": 0.8, "slope_cm-1_per_GPa": 2.6, "kinetic_energy_and_motion": "Ge 60%, P 19%"}, {"frequency_cm-1": 289, "symmetry": "A", "allowed_in": "Raman", "gruneisen_parameter": 1.03, "slope_cm-1_per_GPa": 4.1, "kinetic_energy_and_motion": "P 100%"}, {"frequency_cm-1": 314, "symmetry": "A", "allowed_in": "Raman", "gruneisen_parameter": 1.24, "slope_cm-1_per_GPa": 5.4, "kinetic_energy_and_motion": "P 100%"}, {"frequency_cm-1": 315, "symmetry": "E", "allowed_in": "Raman and infrared", "gruneisen_parameter": 1.46, "slope_cm-1_per_GPa": 6.3, "kinetic_energy_and_motion": "P 56%, Mg 25%, Ge 16%"}, {"frequency_cm-1": 316, "symmetry": "B", "allowed_in": "Raman and infrared", "gruneisen_parameter": 1.11, "slope_cm-1_per_GPa": 4.8, "kinetic_energy_and_motion": "P 60%, Mg 23%"}, {"frequency_cm-1": 348, "symmetry": "A", "allowed_in": "Raman", "gruneisen_parameter": 1.39, "slope_cm-1_per_GPa": 6.7, "kinetic_energy_and_motion": "P 100%; stretches Ge–P"}, {"frequency_cm-1": 366, "symmetry": "E", "allowed_in": "Raman and infrared", "gruneisen_parameter": 1.49, "slope_cm-1_per_GPa": 7.5, "kinetic_energy_and_motion": "P 69%, Ge 20%; stretches Ge–P"}, {"frequency_cm-1": 375, "symmetry": "E", "allowed_in": "Raman and infrared", "gruneisen_parameter": 1.51, "slope_cm-1_per_GPa": 7.8, "kinetic_energy_and_motion": "P 67%, Mg 17%, Ge 16%; stretches Ge–P"}, {"frequency_cm-1": 382, "symmetry": "B", "allowed_in": "Raman and infrared", "gruneisen_parameter": 1.36, "slope_cm-1_per_GPa": 7.2, "kinetic_energy_and_motion": "P 80%, Ge 18%; stretches Ge–P"}, {"frequency_cm-1": 384, "symmetry": "B", "allowed_in": "Raman and infrared", "gruneisen_parameter": 1.4, "slope_cm-1_per_GPa": 7.4, "kinetic_energy_and_motion": "P 79%, Mg 17%; stretches Ge–P"}], "bulk_modulus_GPa": 73, "percent_change_of_axes_for_1_percent_of_volume": {"a": 0.3, "c": 0.4}}, "structure": {"cell": {"a": 5.76, "c": 10.725}, "sites": [["Mg", "2a", 0, 0, 0], ["Cd", "2c", 0, 0.5, 0.25], ["Ge", "2b", 0, 0, 0.5], ["Ge", "2d", 0, 0.5, 0.75], ["P", "8g", 0.218, 0.2529, 0.6233]], "relaxed_in": "r²SCAN", "starting_structure": "a calculated one from the Open Quantum Materials Database"}, "ground_state": {"method": "r²SCAN", "program": "dft", "energy_above_hull_meV_per_atom": 0, "magnetic_order": "none"}, "notes_on_the_results": {"notes": ["A separate calculation of its harmonic spectrum, by frozen waves, found no imaginary mode at its own wavevectors."]}, "run_times": {"this_property": ["r²SCAN relaxation in a fixed cell, 7 runs (8 atoms, 245 k-points): from 6 s (1 step) to 12 s (3 steps) on 16 vCPUs (AMD EPYC), summing to 66 s.", "r²SCAN DFPT Γ-point phonons with their ground state, 3 runs (8 atoms, 5×5×5 k-mesh): 16 to 20 s each on 16 vCPUs (AMD EPYC), summing to 56 s.", "Together these used 33 vCPU-minutes."]}}